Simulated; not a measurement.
{"formula": "KNbO3", "space_group": "Pm-3m", "property": "the elastic constants, and the bulk, shear and Young's moduli", "method": {"name": "small strains, starting from the crystal as relaxed in BLYP", "program": "our DFT code", "run_in": "BLYP", "as_run": ["Our DFT code strained the relaxed crystal, in BLYP."], "in_general": "The cell is strained slightly along each independent direction, its atoms are relaxed, and the elastic constants are read from the stresses, in the ground state's own method and magnetic order. The moduli are Hill's means for a dense polycrystal at 0 K. They say how a perfect crystal gives at first, and nothing of when it yields or breaks. Our DFT code, VASP or ABINIT gives the forces and stresses, and our own scripts fit the constants to them. Outside our DFT code they also relax the atoms, and they correct VASP's stress for its cutoff."}, "notes": ["Our DFT code strained the relaxed crystal, in BLYP."], "structure": {"cell": {"a": 4.061}, "sites": [["K", "1a", 0, 0, 0], ["Nb", "1b", 0.5, 0.5, 0.5], ["O", "3c", 0, 0.5, 0.5]], "relaxed_in": "BLYP", "starting_structure": "a calculated one from the Materials Project"}, "values": {"bulk_modulus_in_GPa": 166, "shear_modulus_in_GPa": 109, "Young's_modulus_in_GPa": 268}, "notes_on_the_results": {"notes": ["Elastic constants in GPa (atoms relaxed under strains of about 1%): C₁₁ = 354, C₁₂ = 71.6, C₄₄ = 91.3.", "A polycrystal, by Hill's mean: bulk modulus 166 GPa, shear modulus 109 GPa, Young's modulus 268 GPa, Poisson's ratio 0.23."]}, "run_times": {"this_calculation": ["Our DFT code, BLYP relaxation in a fixed cell for the elastic constants, 2 runs (5 atoms, 256 k-points, 1 step): 2 to 3 s each on 4 vCPUs."]}}